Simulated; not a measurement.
{"formula": "Ba2GdInTe5", "space_group": "Cmc2_1", "property": "relaxed structure and ground state", "method": {"name": "r²SCANh", "program": "dft", "in_general": "The crystal is relaxed with density functional theory in a plane-wave PAW code, using r²SCANh, a hybrid of r²SCAN with a tenth of exact exchange, with spin. DFT starts from a learned potential's guess (PET-MAD or PET-OMat) where that lies near the starting structure, and from the starting structure too where the guess goes far. A few collinear magnetic orders are tried wherever a moment survives, and the relaxation keeps the starting symmetry unless such an order lowers it. All this is at 0 K, for perfectly ordered crystals, without zero-point energy, spin–orbit coupling, a Hubbard U or long-range dispersion forces. Here r²SCAN relaxes each crystal first and searches its magnetic orders. r²SCANh then relaxes it again on a coarser k-mesh, and its energy is corrected to the usual mesh by the change that r²SCAN shows between the two. That leaves an error of about 2 meV per atom in an insulator, and up to 20 in a metal. Where both functionals give a crystal no moments and a gap of over 0.15 eV, and r²SCAN shows that the coarser mesh displaces its structure, that is corrected in the same way."}, "caution": "Some of these results are doubtful; see the notes after them.", "values": {"volume_Å3_per_atom": 37.37, "density_g_per_cm3": 5.85, "formation_energy_eV_per_atom": -1.62, "band_gap_eV": 1.6, "magnetic_order": "antiferromagnetic", "net_spin_moment_μB_per_formula_unit": 0.0, "largest_atomic_spin_moment_μB": 7.05}, "structure": {"cell": {"a": 4.577, "b": 20.571, "c": 14.288}, "sites": [["Ba", "4a", 0, 0.1189, 0], ["Ba", "4a", 0, 0.1292, 0.3661], ["Gd", "4a", 0, 0.2095, 0.6627], ["In", "4a", 0, 0.4412, 0.2475], ["Te", "4a", 0, 0.0507, 0.6317], ["Te", "4a", 0, 0.2913, 0.0181], ["Te", "4a", 0, 0.3104, 0.3169], ["Te", "4a", 0, 0.3557, 0.6808], ["Te", "4a", 0, 0.497, 0.9167]], "relaxed_in": "r²SCANh", "starting_structure": "a measured one from the Crystallography Open Database", "before_relaxation": {"space_group": "Cmc2_1", "cell": {"a": 4.501, "b": 20.064, "c": 14.078}, "sites": [["Ba", "4a", 0, 0.1191, 0], ["Ba", "4a", 0, 0.1308, 0.3674], ["Gd", "4a", 0, 0.2091, 0.6648], ["In", "4a", 0, 0.4442, 0.2483], ["Te", "4a", 0, 0.0499, 0.631], ["Te", "4a", 0, 0.292, 0.0218], ["Te", "4a", 0, 0.3097, 0.3166], ["Te", "4a", 0, 0.3562, 0.6818], ["Te", "4a", 0, 0.4959, 0.9207]]}}, "measured": ["The calculation began from the structure of COD 4330903 (Yin et al., Inorganic Chemistry, 2012, doi:10.1021/ic301655e)."], "notes_on_the_results": {"notes": ["Relaxed Ba₂GdInTe₅: space group Cmc2_1, 18 atoms in the primitive cell, 37.37 Å³ per atom, 5.85 g/cm³", "Neighbours: Ba1 and Ba2 have 8 Te at 3.49 to 4.12 Å. Gd has 6 Te at 3.02 to 3.30 Å [GdTe₆ octahedron, angles 85 to 96°]. In has 4 Te (1 at 2.73, 2 at 2.83 and 1 at 2.87 Å) [InTe₄, with angles of 97, 105, 108 and 119°]. Te1 has 2 In at 2.83 Å (108° apart), 1 Gd at 3.30 Å and 2 Ba at 3.96 and 4.12 Å. Te2 has 2 Gd at 3.08 Å (96° apart) and 3 Ba (2 at 3.55 and 1 at 3.56 Å). Te3 has 1 In at 2.87 Å, 2 Gd at 3.20 Å and 3 Ba (2 at 3.77 and 1 at 3.79 Å). Te4 has 1 Gd at 3.02 Å and 4 Ba (2 at 3.49 and 2 at 3.51 Å). Te5 has 1 In at 2.73 Å and 4 Ba (2 at 3.54 and 2 at 3.60 Å).", "Formation energy: −1.620 eV per atom, from bcc Ba (space group Im-3m), ferromagnetic hcp Gd (space group P6_3/mmc), tetragonal In (space group I4/mmm) and trigonal Te (space group P3_121).", "Magnetism: undecided, since r²SCANh can't rank its best parallel and opposed orders. The results here are for the one that is antiferromagnetic, with no net moment. Spins are opposed in all of the Gd–Gd pairs at 4.58 Å. The spins form (110) layers 1.9 to 2.6 Å apart, two up and two down. The moments within atomic spheres, whose radii are about 0.4 of each atom's shortest bond and so grow with it, are Gd ±7.05 μB. r²SCAN searched the magnetic orders from seven collinear starts, and its best with opposed spins was then relaxed in r²SCANh, as were parallel spins. In r²SCANh it lies 0.9 meV per Gd below them, which is too little to rank them. The order that can't be ranked against this one has a net moment. In r²SCAN itself, the best order with opposed spins lies 0.7 meV per Gd below parallel spins.", "This order shifts atoms by up to 0.01 Å, which is averaged out in the structure above.", "r²SCAN had relaxed the crystal to 37.39 Å³ per atom.", "Band gap (r²SCANh): 1.60 eV on the run's own k-mesh. The search for edges between its points didn't find this state of the orbitals again, so the gap may be smaller."], "on_the_method": {"caveats": ["The search for edges between its points didn't find this state of the orbitals again, so the gap may be smaller."]}}, "run_times": {"this_calculation": ["The learned potential PET-OMat, first guess at the structure, which DFT may not use (18 atoms): 18 s on 4 vCPUs (AMD EPYC).", "r²SCAN single point, 11 runs (spin-polarised): from 20 s (36 atoms, 2 k-points) to 3.2 min (36 atoms, 6 k-points, light settings) on 4 vCPUs (AMD EPYC), summing to 9.2 min.", "r²SCAN single point, 6 runs (spin-polarised): from 17 s (36 atoms, 5 k-points, light settings) to 3.2 min (36 atoms, 36 k-points) on 16 vCPUs, summing to 6.7 min.", "r²SCAN relaxation, 4 runs (spin-polarised): from 41 s (18 atoms, 20 k-points, 7 steps) to 5.4 min (36 atoms, 40 k-points, 3 steps) on 16 vCPUs, summing to 8.6 min.", "r²SCANh single point, 3 runs (spin-polarised): from 46 s (36 atoms, 2 k-points) to 79 s (18 atoms, 10 k-points) on 32 vCPUs (AMD EPYC), summing to 3.1 min.", "PBEsol+U single point, 4 runs (spin-polarised): from 19 s to 53 s (both of those: 36 atoms, 3 k-points) on 4 vCPUs (AMD EPYC), summing to 2.1 min.", "r²SCANh single point, 4 runs (spin-polarised): from 4.7 min (18 atoms, 10 k-points) to 13 min (36 atoms, 4 k-points) on 32 vCPUs, summing to 34 min.", "r²SCANh relaxation, 3 runs (spin-polarised): from 34 s (36 atoms, 2 k-points, 2 steps) to 2.0 min (18 atoms, 10 k-points, 5 steps) on 32 vCPUs (AMD EPYC), summing to 3.8 min.", "r²SCAN single point with band energies, 2 runs (36 atoms, 36 k-points, spin-polarised): 89 s (bands at 5 k-points) and 2.4 min (bands at 28 k-points) on 16 vCPUs.", "r²SCANh single point with band energies (36 atoms, 4 k-points, bands at 1 k-point, spin-polarised): 1.7 min on 32 vCPUs (AMD EPYC).", "Together these used 28 vCPU-hours."]}}